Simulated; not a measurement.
{"material": "amorphous C₇₂H₂₈ at 2.498 g/cm³", "nominal_atomic_percent": {"C": 72.0, "H": 28.0}, "how_its_cells_were_made": "Learned potentials (NEPs) cooled 6 melts of about 122 atoms (starting temperature 4000 K) at 8.8 to 35 K/ps, at the stated density. Of several coolings of each, the amorphous one of lowest energy was annealed by the learned potential PET-MAD. The amorphous ones were 5 from NEP89. VASP, in r²SCAN+rVV10 without spin, then relaxed each glass's atoms at 0 K. Springs hindered gas molecules from forming while it was hot. The density is an input. So fast a quench leaves far more dangling bonds than a real film has, and the composition may really crystallise or unmix.", "remarks": ["Some of these results are doubtful; see the notes after them."], "cell": "Number 2 of 5. One cell's values scatter about the glass's.", "atoms_in_the_cell": {"C": 88, "H": 34}, "structure": {"method": "A learned potential's quench, last relaxed in r²SCAN+rVV10 by our DFT code.", "cubic_cell_side_angstrom": 8.985, "positions_angstrom": {"C": [[2.12, 0.93, 6.78], [4.41, 8.98, 6.58], [5.26, 7.94, 6.23], [8.89, 1.01, 1.25], [4.79, 1.06, 7.56], [8.08, 7.67, 6.28], [3.57, 5.57, 1.29], [3.17, 7.39, 8.58], [3.0, 4.91, 7.9], [0.72, 5.27, 8.26], [2.96, 5.97, 8.97], [7.57, 6.76, 5.36], [4.64, 6.54, 1.78], [3.88, 0.83, 8.78], [4.1, 4.21, 7.52], [7.13, 2.23, 5.13], [6.08, 7.52, 7.37], [3.93, 8.36, 0.25], [6.99, 2.27, 3.54], [3.67, 6.82, 4.93], [5.42, 4.26, 4.07], [6.49, 3.05, 7.6], [6.05, 6.2, 1.42], [3.31, 2.82, 5.64], [3.2, 5.63, 4.26], [3.83, 1.3, 2.2], [7.62, 0.55, 1.78], [6.53, 4.97, 2.09], [0.93, 6.17, 4.89], [2.39, 1.02, 8.33], [5.81, 0.0, 3.28], [7.0, 7.22, 1.95], [6.53, 5.21, 3.69], [7.26, 0.77, 7.05], [1.23, 4.26, 3.56], [8.8, 3.97, 3.56], [8.52, 5.95, 4.78], [1.41, 6.34, 0.1], [7.95, 4.93, 4.09], [3.83, 1.91, 4.58], [4.03, 4.67, 3.72], [6.9, 0.9, 5.65], [5.98, 3.56, 1.77], [2.29, 1.2, 2.06], [1.15, 7.82, 2.13], [5.34, 3.89, 8.35], [4.16, 3.7, 6.19], [2.71, 7.73, 5.47], [8.26, 4.93, 8.22], [4.36, 7.97, 1.47], [0.7, 1.02, 4.87], [5.03, 7.05, 5.16], [3.1, 8.91, 6.19], [6.65, 7.72, 3.35], [1.36, 7.37, 5.45], [1.8, 5.37, 4.23], [8.27, 2.86, 2.97], [1.44, 0.03, 8.93], [0.41, 8.11, 6.12], [8.04, 8.24, 8.76], [3.48, 3.64, 2.84], [4.42, 8.92, 2.59], [0.01, 0.47, 8.74], [3.67, 4.06, 1.35], [6.26, 1.53, 7.85], [1.36, 0.14, 1.47], [5.66, 3.01, 3.17], [1.28, 3.23, 7.05], [6.85, 0.97, 2.81], [0.69, 0.57, 6.35], [8.97, 2.68, 7.49], [4.84, 3.31, 0.77], [1.63, 4.56, 7.53], [4.48, 1.73, 0.89], [2.06, 3.42, 2.94], [1.77, 7.67, 8.38], [8.72, 1.21, 7.38], [0.16, 2.36, 1.83], [7.13, 8.39, 1.0], [7.34, 8.28, 7.41], [5.41, 4.12, 5.56], [1.03, 6.64, 1.5], [6.3, 6.62, 4.43], [1.57, 2.31, 2.29], [4.24, 2.38, 3.21], [7.96, 3.47, 7.95], [6.6, 3.38, 6.05], [2.2, 2.4, 6.42]], "H": [[6.28, 6.45, 7.3], [5.54, 5.14, 5.94], [0.72, 5.79, 2.09], [0.91, 7.86, 3.18], [1.53, 0.52, 4.4], [7.4, 4.11, 5.99], [5.6, 0.29, 4.31], [0.11, 3.14, 1.05], [8.57, 7.31, 8.85], [5.47, 1.31, 1.02], [3.75, 8.49, 3.34], [6.52, 1.4, 8.89], [4.35, 1.94, 7.13], [8.2, 2.4, 5.26], [6.13, 8.62, 0.66], [7.27, 0.11, 5.03], [2.77, 3.73, 0.83], [7.78, 5.24, 0.16], [6.82, 2.99, 1.37], [4.71, 1.44, 5.02], [6.17, 6.17, 0.34], [7.78, 5.53, 7.43], [0.87, 2.08, 4.74], [8.82, 0.7, 4.31], [2.78, 5.77, 2.01], [7.98, 6.76, 2.02], [7.61, 8.09, 3.69], [2.09, 2.01, 8.68], [4.62, 6.49, 2.86], [1.37, 7.56, 7.37], [7.59, 4.9, 1.83], [3.11, 1.14, 4.41], [5.81, 4.83, 8.62], [5.47, 7.66, 8.25]]}}, "density": {"method": "It's an input.", "g_per_cm3": 2.5}, "pressure": {"method": "The static pressure at that density, in r²SCAN+rVV10 by our DFT code.", "known_error": "It was within 1.5 GPa of VASP's in 19 films. It depends on the quench, and isn't a prediction of a deposited film's stress.", "caution": "Some of these results are doubtful; see the notes after them.", "gpa": 14.0, "notes_on_the_results": {"caution": ["At this density the quenched network is strongly compressed, so the values below aren't those of a film that is free of stress."]}}, "thermal_conductivity": {"method": "Calculated by the harmonic theory of Allen and Feldman, in r²SCAN+rVV10 without spin, by our plane-wave PAW DFT code. That relaxed the cell's atoms again at its volume, to 0.003 eV/Å, and found its force constants by perturbation theory, at 500 eV and the k-point (¼, ¼, ¼). They were interpolated to 4×4×4 wavevectors. The long-ranged forces of the Born charges are left out in this cell, where the filled and empty levels at that k-point, which may be a defect's, lie within 0.5 eV, and the levels there are smeared by 0.05 eV. A mode's diffusivity sums its couplings to the others by the heat flux, and we gave that sum's delta function a Gaussian's standard deviation of 2.9 meV, which is four spacings of the lower half of the modes. The modes have Bose–Einstein statistics, and the structure is frozen at every temperature. Anharmonicity, the long free paths of sound waves, any electrons' heat and a film's interfaces are left out.", "known_error": "It failed its check, and can read far too low. For 17 films of silicon nitride, silicon and carbon at room temperature, it gave a median 0.7 of the measured value, and 0.4 to 1.0 for eight in ten. It told them apart no better than one constant does. Hydrogenated silicon came out at a third of the measured value, and a bulk diamond-like carbon at under a tenth. Three carbon films read 0.8 to 1.5 at room temperature, and 0.4 to 0.9 at 100 K.", "cautions": ["Some of these results are doubtful; see the notes after them."], "at_300_k_w_per_m_k": 1.81, "along_x_y_and_z_at_300_k_w_per_m_k": [2.06, 1.96, 1.4], "by_temperature_w_per_m_k": {"100 K": 0.442, "150 K": 0.812, "200 K": 1.18, "250 K": 1.52, "300 K": 1.81, "400 K": 2.26, "500 K": 2.56, "600 K": 2.77}, "notes_on_the_results": {"cautions": ["In this cell, halving or doubling the Gaussian changes the value at 100 K by 31%."]}}, "notes_on_the_results": {"remarks": ["1 of the 6 melts ended with crystallites or stacked layers, and is left out."]}, "run_times": ["r²SCAN+rVV10 relaxation, perturbation theory and Allen–Feldman sums in our DFT code (122 atoms): 393 s on 16 vCPUs (AMD EPYC)."]}